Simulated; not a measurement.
{"formula": "La2MgPt3Ga4", "space_group": "P-4m2", "property": "relaxed structure and formation energy", "method": {"name": "r²SCAN", "program": "our DFT code", "known_error": "On alloys and other crystals with few anions or none in our tests, it missed measured formation enthalpies by 0.05 eV per atom and volumes by 1.5% on average. Its competing phases and elements may have used any of our builds. Put on one zero, their energies agreed within 0.13 meV per atom in nine of ten, but about one magnetic run in fifty ended in another state."}, "notes": ["A learned potential took the relaxation's first steps, and DFT finished it. No distortion of lower symmetry was looked for, except any that an order of spins or orbitals brings, so the crystal may be unstable against one.", "The values with spin–orbit coupling rest on a further run, with no atom moved. All the others leave it out. In our tests on six compounds, our DFT code and VASP differed by 0.01 eV per atom on average in the coupling's effect on the formation energy.", "The hull is built from a list of measured and predicted phases of these elements, in the same method. Most of those were relaxed by a learned potential and then loosely by DFT, which in a few left the potential's cell as it was.", "In our tests the cohesive energies of 22 transition metals missed by 0.4 eV per atom on average, and a compound carries its elements' errors in proportion.", "The states at the Fermi level are averaged over about 0.1 eV.", "A label such as Pt1 counts that element's sites, in the structure's order.", "The formation energy is relative to double hcp La, hcp Mg, fcc Pt and α-Ga.", "Our list of phases has no other structure of this formula, so none was compared."], "structure": {"cell": {"a": 4.301, "c": 10.858}, "sites": [["La", "2g", 0, 0.5, 0.2624], ["Mg", "1a", 0, 0, 0], ["Pt", "1b", 0.5, 0.5, 0], ["Pt", "2g", 0, 0.5, 0.6272], ["Ga", "1c", 0.5, 0.5, 0.5], ["Ga", "1d", 0, 0, 0.5], ["Ga", "2g", 0, 0.5, 0.8573]], "relaxed_in": "r²SCAN", "before_relaxation": {"source": "a calculated one from the Alexandria database", "space_group": "P-4m2", "cell": {"a": 4.311, "c": 10.991}, "sites": [["La", "2g", 0, 0.5, 0.2638], ["Mg", "1a", 0, 0, 0], ["Pt", "1b", 0.5, 0.5, 0], ["Pt", "2g", 0, 0.5, 0.629], ["Ga", "1c", 0.5, 0.5, 0.5], ["Ga", "1d", 0, 0, 0.5], ["Ga", "2g", 0, 0.5, 0.8576]]}}, "values": {"formation_energy_eV_per_atom": -0.955, "energy_above_hull_meV_per_atom": 40, "cohesive_energy_eV_per_atom": 4.75, "band_gap_eV": 0.0, "states_at_fermi_level_per_eV_per_atom": 0.54, "unenhanced_sommerfeld_coefficient_mJ_per_K2_per_mol_of_atoms": 1.28, "density_g_per_cm3": 9.64, "volume_Å3_per_atom": 20.09, "magnetic_order": "none", "formation_energy_with_spin_orbit_eV_per_atom": -0.945, "band_gap_with_spin_orbit_eV": 0.0, "states_at_fermi_level_with_spin_orbit_per_eV_per_atom": 0.53, "dimensions_of_bonding": 3, "is_polar": false, "nearest_neighbours_Å": {"Pt–Ga": 2.5, "Mg–Ga": 2.65, "La–Pt": 3.27}, "neighbours": {"La": "6 Pt (4 at 3.27 and 2 at 3.57 Å), 8 Ga (4 at 3.31 and 4 at 3.36 Å) and 2 Mg at 3.57 Å", "Mg": "4 Ga at 2.65 Å, 4 Pt at 3.04 Å and 4 La at 3.57 Å [distorted cuboctahedron]", "Pt1": "4 Ga at 2.65 Å, 4 Mg at 3.04 Å and 4 La at 3.57 Å [distorted cuboctahedron]", "Pt2": "5 Ga (1 at 2.50 and 4 at 2.56 Å) and 4 La at 3.27 Å", "Ga1 and Ga2": "4 Pt at 2.56 Å, 4 Ga at 3.04 Å and 4 La at 3.36 Å [distorted cuboctahedron]", "Ga3": "3 Pt (1 at 2.50 and 2 at 2.65 Å), 2 Mg at 2.65 Å and 4 La at 3.31 Å"}, "lowest_mixture_of_other_formulas": [{"formula": "LaPtGa2", "space_group": "Cmcm", "share_of_atoms": 0.489, "formation_energy_eV_per_atom": -1.013, "structure_is_by_analogy": true}, {"formula": "La2Pt3Ga5", "space_group": "Ibam", "share_of_atoms": 0.222, "formation_energy_eV_per_atom": -1.019, "structure_is_from": "Alexandria"}, {"formula": "Mg3Pt2", "space_group": "C2/c", "share_of_atoms": 0.167, "formation_energy_eV_per_atom": -0.82, "structure_is_from": "our own calculations"}, {"formula": "La3Pt4Ga4", "space_group": "Immm", "share_of_atoms": 0.122, "formation_energy_eV_per_atom": -1.119, "structure_is_by_analogy": true}], "energy_above_that_mixture_meV_per_atom": 40}, "notes_on_the_results": {"notes": ["No lower state came from starting with parallel or opposed spins."]}, "run_times": {"relaxation_and_ground_state": ["The learned potential PET-MAD, first guess at the structure, which DFT may not use (10 atoms): 10 s on 4 vCPUs (AMD EPYC).", "Our DFT code, r²SCAN single point, 8 runs (10 atoms): from 12 s (192 k-points, light settings) to 37 s (192 k-points, spin-polarised, light settings) on 4 vCPUs (AMD EPYC), summing to 3.1 min.", "Our DFT code, r²SCAN single point, 4 runs (20 atoms, spin-polarised, light settings): from 18 s (98 k-points) to 40 s (96 k-points) on 16 vCPUs (AMD EPYC), summing to 1.8 min.", "Our DFT code, r²SCAN relaxation (10 atoms, 196 k-points, 5 steps): 15 s on 16 vCPUs (AMD EPYC).", "Our DFT code, r²SCAN single point with band energies (10 atoms, 256 k-points, bands at 121 k-points): 12 s on 16 vCPUs (AMD EPYC).", "Our DFT code, r²SCAN single point with density of states (10 atoms, 147 k-points, 1,176-point k-mesh for the density of states): 12 s on 16 vCPUs (AMD EPYC).", "Our DFT code, r²SCAN+SOC single point with density of states (10 atoms, 147 k-points, 1,176-point k-mesh for the density of states): 43 s on 16 vCPUs (AMD EPYC).", "Together these used 63 vCPU-minutes."]}}